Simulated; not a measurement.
{"formula": "CaCuAuSi2", "space_group": "I-4m2", "property": "surface energy and work function", "of": {"face": "(1 0 1)", "terminations": ["Cu, with Si at 0.52 Å beneath it as cut", "Ca, with Au at 0.96 Å beneath it as cut"]}, "method": {"name": "r²SCAN on a slab", "program": "dft", "known_error": "In our r²SCAN tests, work functions were 0.2 eV too low on average and up to 0.7 (37 faces of 16 crystals), and five elements' mean surface energies within 21% of measurement; compounds' are untested."}, "notes": ["The surface stress is rough: in our test on one face of a metal, it went from 0.8 to 1.9 N/m with the mesh and the thickness.", "The cut breaks 17.6 Ca–Si (3.16 Å), 13.2 Ca–Cu (3.27 Å), 8.8 Cu–Au (2.94 Å), 4.4 Au–Si (2.48 Å), 4.4 Ca–Au (3.27 Å) and 4.4 Cu–Si (2.48 Å) bonds per nm², for the two new faces together.", "The slab's two sides differ, so its energy and stress are their means, and any pair of numbers is in the order of the terminations.", "The slab is bare and stoichiometric. A learned potential (PET-OMat) chose its cut and starting positions, from which r²SCAN relaxed it, with its middle held. A reconstruction may have been missed, and no other thickness was tried.", "The values leave out spin–orbit coupling."], "structure": {"cell": {"a": 4.159, "c": 10.086}, "sites": [["Ca", "2a", 0, 0, 0], ["Cu", "2c", 0, 0.5, 0.25], ["Au", "2d", 0, 0.5, 0.75], ["Si", "4e", 0, 0, 0.3846]], "relaxed_in": "r²SCAN", "starting_structure": "a calculated one from the Open Quantum Materials Database", "slab": {"atoms": 20, "thickness_A": 15.4, "surface_cell": {"a": 4.16, "b": 5.84, "gamma": 110.9}}}, "values": {"mean_surface_energy_J_per_m2": 1.17, "work_function_eV": [4.92, 2.18], "mean_tensile_surface_stress_averaged_over_directions_N_per_m": 0.4, "outer_atoms_move_out_from_slab_middle_A": [{"Cu": -0.42}, {"Ca": -0.26}]}, "ground_state": {"method": "r²SCAN", "program": "dft", "energy_above_hull_meV_per_atom": 1, "magnetic_order": "none"}, "notes_on_the_results": {"notes": ["Another cut of this face gives 1.13 J/m², as the mean of its two sides."]}, "run_times": {"this_property": ["The learned potential PET-OMat, first guess at the structure, which DFT may not use (5 atoms): 8 s on 4 vCPUs (AMD EPYC).", "The learned potential PET-OMat, screening and relaxations of candidate slabs, 3 runs (at most 112 atoms): from 41 s (1 face) to 3.1 min (12 faces) on 16 vCPUs (AMD EPYC), summing to 4.8 min.", "r²SCAN relaxation in a fixed cell, 6 runs (cell with vacuum): from 56 s (30 atoms, 49 k-points, 5 steps) to 3.1 min (40 atoms, 35 k-points, 5 steps) on 16 vCPUs (Intel Xeon), summing to 9.3 min.", "r²SCAN single point, 9 runs: from 46 s (10 atoms, 1,183 k-points) to 2.7 min (10 atoms, 1,190 k-points) on 16 vCPUs (Intel Xeon), summing to 14 min.", "r²SCAN single point, 2 runs (5 atoms): 2.0 min (2,873 k-points) and 3.5 min (2,600 k-points) on 4 vCPUs (Intel Xeon).", "Together these used 7.7 vCPU-hours.", "These runs were for 6 cuts of its faces together."]}}